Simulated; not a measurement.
{"formula": "Y2O3", "space_group": "Ia-3", "property": "point defect", "of": {"defect": "interstitial Al"}, "method": {"name": "r²SCAN supercell at one k-point, searched from several starting structures in PBEsol, corrected for its size, and set against HSE06's band edges, with the energies of the states that are stable or nearly so from a larger supercell of 160 atoms", "program": "VASP 6.6.1, with our DFT code for the band edges and the permittivity, and pydefect 0.10.1 for the correction", "known_error": "This sort of defect wasn't checked systematically, but donors' levels deeper than 0.1 eV were 0.4 eV from measured ones on average, and anion vacancies' 0.6 eV; formation energies were 0.5 eV off for Schottky and Frenkel pairs, nearly all in halides, and a like calculation of neutral oxygen vacancies was 0.8 eV off; those tests had no larger supercell."}, "notes": ["The remaining notes are on the crystal's structure and ground state.", "The gap in r²SCAN is typically 20 to 30% too narrow, by our tests."], "caution": "Some of these results are doubtful; see the notes after them.", "values": {"host_band_gap_eV": 5.65, "stable_charges": [3, 2], "further_charges_may_be_stable": true, "transition_levels": [{"charges": "+3/+2", "above_valence_band_eV": null, "below_conduction_band_eV": null}], "formation_energy_with_fermi_level_at_valence_band_top_eV": {"+3": -8.89, "+2": null}, "formation_energy_with_fermi_level_in_mid_gap_eV": -0.42, "growth_for_these_energies": {"favours_the_defect": "most", "chemical_potentials_from_elements_at_0_K_eV": {"Al": -0.19}, "in_equilibrium_with": ["solid YAl₂ from the Materials Project", "solid YAlO₃ from the Materials Project"]}, "unpaired_electrons": {"+3": 0, "+2": 1}}, "structure": {"cell": {"a": 10.61}, "sites": [["Y", "8a", 0, 0, 0], ["Y", "24d", 0.2826, 0, 0.25], ["O", "48e", 0.0983, 0.1408, 0.6299]], "relaxed_in": "r²SCAN", "starting_structure": "a measured one from the Crystallography Open Database"}, "ground_state": {"method": "r²SCAN", "program": "our DFT code", "energy_above_hull_meV_per_atom": 0, "magnetic_order": "none"}, "notes_on_the_results": {"notes": ["Charges from +3 to −1 were calculated, in a supercell of 80 atoms whose images lie 10.6 Å apart. There, at one mean-value k-point, away from Γ, VASP relaxed 15 defect structures with PBEsol, and then, with r²SCAN, the best at each charge that the defect held. A relaxation stops, often at its first step in the second functional, once it is predicted to gain under 4 meV more in the first or 8 meV in the second, and that gain is counted. One that runs out of steps may have up to 50 meV left. The size correction (after Kumagai and Oba) uses a static permittivity of 12.8.", "Aligned by the mean electrostatic potential, HSE06's valence-band top lies 0.74 eV below r²SCAN's, and its conduction-band bottom 0.24 eV above r²SCAN's, whose gap is 4.67 eV with the supercell's settings. Unless it is said below, a deep level stays put while those edges move, so its depth changes by that edge's shift.", "With r²SCAN, VASP also relaxed the states that are stable or nearly so in a larger supercell, of 160 atoms whose images lie 15.0 Å apart, and corrected them likewise. That changed their energies by 0.00 eV at +3, −0.02 eV at +2, −0.02 eV at +2 with the electron trapped, +0.08 eV at +1, +0.02 eV at 0 and −0.05 eV at −1. The results include those changes, while the structures, the relaxation that follows a capture and any other state's energy are the first cell's. Counting from the valence-band top, the first cell alone gave (+3/+2) at 4.02 eV; (+2/+1) unsettled at 4.74 eV; (+1/0) at 4.81 eV; (0/−1) at 5.26 eV. Not all of that is settled.", "The charges' crossing (+3/0) lies 4.53 eV above the valence-band top.", "At a charge of +3, it has 4 O at 1.75 to 1.78 Å. At a charge of 0, with one unpaired electron and 47% of the atoms' spin on one Y, it has 3 O at 1.86 Å, and one Y atom has moved 0.9 Å away from it. At a charge of −1, it has 2 O at 1.82 Å. At a charge of +2 the defect has the localised electron. It is shared by two Y, which close from 4.16 to 3.93 Å and hold 29% and 21% of its orbital.", "From its element at 0 K, whatever else that would form, it costs 0.19 eV less.", "The following capture's numbers are only for information, and aren't settled, since the energy of one of its two charges isn't. At a charge of +2 the defect can capture a hole from the valence-band top, which frees 3.99 eV. The atoms then move, by 2.7 amu^½ Å in mass-weighted distance, and give 1.11 eV to phonons, so the emission peaks at 2.88 eV. Of that relaxation, 0.34 eV is the correction for the cell's size, mostly for the ions' polarisation beyond it. The motion and its forces are only those within the cell. By the forces that set off that motion, the phonons' mean energy is 51 meV, and so the Huang–Rhys factor is 22. That makes the band 0.56 eV wide at half its height in the cold, and 0.64 eV at 300 K. The two states' parabolas cross 1.9 eV up, which is the classical barrier to capture without light. Any error in HSE06's gap passes into these energies.", "At a charge of +2 the electron is loosely trapped. In our tests such ones came out up to 1.1 eV deeper than in HSE06, so that charge's energy and levels aren't settled. Whether a charge more negative than +2 is stable isn't known, since that turns on an energy that this method can't give.", "These numbers aren't settled, and are only for information. With the Fermi level at the valence-band top, the formation energy came out at −4.91 eV at a charge of +2, −0.06 eV at +1, 4.69 eV at 0 and 9.87 eV at −1. A localised carrier's energy is from an orbital of the distorted cell without it, and moves with its band edge from r²SCAN to HSE06. Counted from the valence-band top, the runs put the level (+3/+2) at 3.99 eV, the level (+2/0) at 4.80 eV and the level (0/−1) at 5.18 eV.", "O₂ is taken as no richer than at 1000 K and 1 bar, and all else is at 0 K. With the Fermi level less than 2.96 eV above the valence-band top its energy is below zero, so it would form until it had pushed the Fermi level back.", "The size correction reaches 1.6 eV in the first supercell, so the energy at a charge of +3 is less sure. Each charge's spin was chosen at a k-point that splits degenerate levels, and in PBEsol unless another came close there, so a higher one may be the true one. Only its likeliest places were calculated, so a lower one may have been missed. Only the nearest neighbours are listed, so longer bonds may be left out. HSE06 often makes so wide a gap too narrow, by a few tenths of an eV or, in the widest, by over 2 eV, so levels may lie further from one edge or both than is given, and one just inside the true gap may be missed. The edges' error also passes into the formation energies of charged states, and of those with a shallow or localised carrier.", "The functionals r²SCAN and HSE06 agree that this defect can turn positive (a donor level), but not on whether it can also turn negative (an acceptor level): in r²SCAN it is stable at a charge of +3 and +2; in HSE06 at +3, +2, +1, 0 and −1. A level counts here however deep it is, and needn't dope the crystal. In r²SCAN a state at a disputed charge isn't counted, so that difference may not be real. Further charges may be stable in r²SCAN. No level has a value in two of them. These results aren't independent: the hybrid starts from r²SCAN's structures and spins and tries no other charge, and r²SCAN takes HSE06's band edges. The defect wasn't calculated in DD-RSH-CAM.", "Across a series of dopants between the atoms in this crystal, r²SCAN and HSE06 agree on the trend of the levels that both give as values. Among 8 dopants, 32 pairs of those levels have the same charges and lie at least 5% of the gap apart in some functional, and both put 32 of these pairs in the same order. That leaves out any level that one of them doesn't settle, on which they may agree less. On whether a dopant can turn positive, negative, both or neither anywhere in the gap, they agree for 6 of the 7 whose stable charges both give. DD-RSH-CAM has too few of those levels to be compared.", "The remaining notes are on the crystal's structure and ground state.", "Only estimates put some other structures of this formula higher, so one may still be lower. They rest partly on a stored DFT result in ABINIT's r²SCAN, shifted by a fit to the scale of our DFT code's r²SCAN, and partly on structures that a learned potential relaxed, and DFT didn't."]}, "run_times": {"this_property": ["Our DFT code, r²SCAN single point (40 atoms, 3×3×3 k-mesh): 11 s on 4 vCPUs (Intel Xeon 6975P-C).", "Our DFT code, HSE06 single point with band energies (40 atoms, 2×2×2 k-mesh, bands at 2 k-points): 1.7 min on 16 vCPUs (AMD EPYC).", "Our DFT code, r²SCAN single point with band energies (40 atoms, 32 k-points, bands at 4 k-points): 79 s on 4 vCPUs (AMD EPYC 7R43).", "Our DFT code, r²SCAN DFPT Γ-point phonons, permittivity and Born charges with their ground state (40 atoms, 3×3×3 k-mesh, further k-points of its own for the field's response): 6 s on one H100 GPU.", "pydefect, finite-size charge corrections, 26 runs: 2 to 5 s each on 4 vCPUs (AMD EPYC), summing to 69 s.", "Its runs, timed or not, include those on the perfect crystal, and any on an element, but not those behind its hull of competing phases."]}}